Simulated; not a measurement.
{"formula": "Zr3Ir2PdIn2Al", "space_group": "Amm2", "property": "Bader charges", "method": {"name": "r²SCAN, with Bader's analysis of the density", "program": "our DFT code", "known_error": "In our tests on over 100 crystals, our DFT code's and VASP's mean charges of an element differed by 0.01 e in the median, and by about 0.3 e at most, in perchlorates, where our DFT code's match a calculation with all the electrons."}, "notes": ["A Bader charge is not an oxidation state: in a salt it's usually smaller, and in an alloy it also counts how the atoms share the space.", "Our own script averages the atoms' charges, and gives any maximum of the density on a bond between two like atoms of a non-metal or metalloid to those atoms.", "Electrons between the atoms, as in an electride, count as an atom's unless the density has a maximum there.", "The values leave out spin–orbit coupling."], "values": {"mean_charges_e": {"Zr": 1.65, "Ir": -2.32, "Pd": -1.81, "In": -0.04, "Al": 1.57}, "mean_basin_volumes_Å3": {"Zr": 14.0, "Ir": 26.8, "Pd": 23.3, "In": 19.8, "Al": 8.4}}, "structure": {"cell": {"a": 3.389, "b": 13.134, "c": 7.493}, "sites": [["Zr", "2a", 0, 0, 0], ["Zr", "4d", 0, 0.1967, 0.3828], ["Ir", "4e", 0.5, 0.1614, 0.1013], ["Pd", "2a", 0, 0, 0.567], ["In", "4e", 0.5, 0.1336, 0.7252], ["Al", "2b", 0.5, 0, 0.3191]], "relaxed_in": "r²SCAN", "starting_structure": "a calculated one from the Open Quantum Materials Database"}, "ground_state": {"method": "r²SCAN", "program": "our DFT code", "energy_above_hull_meV_per_atom": 0, "magnetic_order": "none"}, "run_times": {"this_property": ["Our DFT code, r²SCAN single point with Bader charges (9 atoms, 540 k-points): 42 s on 4 vCPUs (AMD EPYC)."]}}